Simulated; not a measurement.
{"formula": "C11H23N3OS2", "space_group": "P-1", "property": "relaxed structure and formation energy", "method": {"name": "r²SCAN+rVV10", "program": "dft", "known_error": "On molecular and organic crystals with hydrogen in our tests, none with a Hubbard U, it put 14 formation energies 0.1 eV per atom below their measured enthalpies, and made volumes 5% too small, on average. Its competing phases and elements may have used any of our builds. Put on one zero, their energies agreed within 0.13 meV per atom in nine of ten, but about one magnetic run in fifty ended in another state."}, "notes": ["The hull is built from a list of measured and predicted phases of these elements, in the same method. Most of those were relaxed by a learned potential and then loosely by DFT, which in a few left the potential's cell as it was.", "The formation energy leaves out zero-point energy, which matters with so much hydrogen, and in our tests those of compounds rich in N–H bonds lay 0.06 to 0.19 eV per atom below their measured enthalpies.", "The cohesive energy is relative to free atoms, and not to free molecules.", "An organic compound can lie far above the hull and still keep, since its bonds change only over high barriers.", "The groups are judged by their atoms' distances, and leave out bonds to metals.", "A label such as C1 counts that element's sites, in the structure's order.", "The formation energy is relative to graphite, H₂ molecules, O₂ molecules, N₂ molecules and orthorhombic S₈.", "Our list of phases has no other structure of this formula, so none was compared.", "In a crystal of molecules, the gap in r²SCAN+rVV10 was typically 35 to 45% narrower than by G₀W₀ in our tests."], "values": {"formation_energy_eV_per_atom": -0.159, "energy_above_hull_meV_per_atom": 150, "cohesive_energy_eV_per_atom": 4.21, "band_gap_eV": 3.13, "gap_is_direct": true, "least_direct_gap_eV": 3.13, "density_g_per_cm3": 1.39, "volume_Å3_per_atom": 8.28, "magnetic_order": "none", "covalent_groups_of_non_metals_per_formula_unit": {"C6H13N2": 1, "C5H10NOS2": 1}, "dimensions_of_bonding": 0, "is_polar": false, "nearest_neighbours_Å": {"H–O": 0.98, "H–N": 1.05, "C–H": 1.09, "C–N": 1.35, "C–S": 1.7}, "neighbours": {"C1, C2, C3, C4, C7, C8, C10 and C11": "2 H at 1.09 Å (108 to 110° apart), 1 N at 1.46 to 1.50 Å and 1 C at 1.52 to 1.55 Å (N–C–C 107 to 111°)", "C5": "1 N at 1.35 Å and 2 S at 1.70 and 1.74 Å", "C6": "2 H at 1.10 Å (108° apart), 1 O at 1.42 Å and 1 C at 1.52 Å (O–C–C 109°)", "C9": "3 H at 1.09 Å and 1 C at 1.52 Å", "H1": "1 N at 1.05 Å, facing 1 S at 2.30 Å (N–H···S 148°)", "H2, H3, H4, H5, H6, H8, H9, H10, H11, H12, H13, H14, H15, H16, H17, H18, H19, H20, H21, H22 and H23": "1 C at 1.09 to 1.10 Å", "H7": "1 O at 0.98 Å, facing 1 S at 2.20 Å (O–H···S 173°)", "O": "1 H at 0.98 Å and 1 C at 1.42 Å", "N1": "1 H at 1.05 Å and 3 C (1 at 1.49 and 2 at 1.50 Å)", "N2": "3 C (1 at 1.46 and 2 at 1.47 Å)", "N3": "3 C (1 at 1.35, 1 at 1.46 and 1 at 1.47 Å)", "S1 and S2": "1 C at 1.70 to 1.74 Å"}, "lowest_mixture_of_other_formulas": [{"formula": "(NH4)2S", "space_group": "Fm-3m", "share_of_atoms": 0.378, "formation_energy_eV_per_atom": -0.377, "structure_is_from": "OQMD"}, {"formula": "CH4", "space_group": "I-43m", "share_of_atoms": 0.281, "formation_energy_eV_per_atom": -0.258, "structure_is_from": "the Materials Project"}, {"formula": "C", "share_of_atoms": 0.219}, {"formula": "H2O", "space_group": "R-3", "share_of_atoms": 0.075, "formation_energy_eV_per_atom": -1.067, "structure_is_from": "the Materials Project"}, {"formula": "(NH4)2S5", "space_group": "P2_1/c", "share_of_atoms": 0.047, "formation_energy_eV_per_atom": -0.3, "structure_is_from": "the Materials Project"}], "energy_above_that_mixture_meV_per_atom": 150}, "structure": {"cell": {"a": 7.664, "b": 9.414, "c": 9.45, "alpha": 85.45, "beta": 77.4, "gamma": 85.66}, "sites": [["C", "2i", 0.0053, 0.1997, 0.1767], ["C", "2i", 0.1267, 0.6685, 0.7946], ["C", "2i", 0.1819, 0.9149, 0.6076], ["C", "2i", 0.2358, 0.9451, 0.8499], ["C", "2i", 0.243, 0.7549, 0.2402], ["C", "2i", 0.2451, 0.4418, 0.4258], ["C", "2i", 0.2942, 0.4926, 0.2665], ["C", "2i", 0.3259, 0.7899, 0.6], ["C", "2i", 0.349, 0.3514, 0.9122], ["C", "2i", 0.3539, 0.8047, 0.8446], ["C", "2i", 0.4543, 0.3539, 0.7561], ["H", "2i", 0.0101, 0.0207, 0.772], ["H", "2i", 0.0558, 0.1873, 0.061], ["H", "2i", 0.0928, 0.6054, 0.7133], ["H", "2i", 0.0754, 0.8946, 0.5533], ["H", "2i", 0.1163, 0.1997, 0.2316], ["H", "2i", 0.1199, 0.6009, 0.8948], ["H", "2i", 0.1217, 0.282, 0.5361], ["H", "2i", 0.1384, 0.5145, 0.4824], ["H", "2i", 0.1676, 0.9663, 0.9607], ["H", "2i", 0.1793, 0.4903, 0.2165], ["H", "2i", 0.2058, 0.356, 0.9139], ["H", "2i", 0.2364, 0.017, 0.5642], ["H", "2i", 0.3094, 0.7172, 0.5203], ["H", "2i", 0.3116, 0.0367, 0.8009], ["H", "2i", 0.3323, 0.7482, 0.9518], ["H", "2i", 0.3624, 0.4457, 0.4745], ["H", "2i", 0.3762, 0.4439, 0.9651], ["H", "2i", 0.4046, 0.4233, 0.2113], ["H", "2i", 0.3842, 0.2541, 0.9732], ["H", "2i", 0.4115, 0.449, 0.6957], ["H", "2i", 0.4345, 0.2591, 0.7036], ["H", "2i", 0.4608, 0.8284, 0.5678], ["H", "2i", 0.495, 0.8278, 0.8111], ["O", "2i", 0.1887, 0.3008, 0.4361], ["N", "2i", 0.0964, 0.9288, 0.7646], ["N", "2i", 0.311, 0.7111, 0.7419], ["N", "2i", 0.3536, 0.6377, 0.2513], ["S", "2i", 0.0216, 0.7336, 0.2347], ["S", "2i", 0.3201, 0.9214, 0.2276]], "relaxed_in": "r²SCAN+rVV10", "before_relaxation": {"source": "a measured one from the Crystallography Open Database", "space_group": "P-1", "cell": {"a": 7.732, "b": 9.515, "c": 9.594, "alpha": 84.29, "beta": 77.19, "gamma": 85.28}, "sites": [["C", "2i", 0.0022, 0.1951, 0.182], ["C", "2i", 0.1288, 0.6746, 0.7983], ["C", "2i", 0.186, 0.9199, 0.6086], ["C", "2i", 0.2333, 0.9443, 0.8488], ["C", "2i", 0.2407, 0.7541, 0.2394], ["C", "2i", 0.2461, 0.443, 0.4246], ["C", "2i", 0.2929, 0.4945, 0.2674], ["C", "2i", 0.3224, 0.792, 0.6017], ["C", "2i", 0.3527, 0.3465, 0.9097], ["C", "2i", 0.3554, 0.8081, 0.8401], ["C", "2i", 0.4584, 0.3519, 0.7566], ["H", "2i", 0.0215, 0.0121, 0.7692], ["H", "2i", 0.0582, 0.1896, 0.0792], ["H", "2i", 0.0953, 0.6145, 0.7312], ["H", "2i", 0.0961, 0.9059, 0.5529], ["H", "2i", 0.097, 0.2012, 0.2353], ["H", "2i", 0.1217, 0.6183, 0.8917], ["H", "2i", 0.1326, 0.2827, 0.5193], ["H", "2i", 0.1494, 0.5056, 0.4762], ["H", "2i", 0.1735, 0.9564, 0.9498], ["H", "2i", 0.188, 0.4923, 0.2246], ["H", "2i", 0.2265, 0.3403, 0.9107], ["H", "2i", 0.2462, 0.0073, 0.5676], ["H", "2i", 0.3003, 0.7276, 0.5335], ["H", "2i", 0.3036, 0.0275, 0.8111], ["H", "2i", 0.3431, 0.7578, 0.9368], ["H", "2i", 0.3508, 0.4441, 0.4679], ["H", "2i", 0.3685, 0.4323, 0.953], ["H", "2i", 0.3892, 0.4311, 0.2164], ["H", "2i", 0.3947, 0.2633, 0.9646], ["H", "2i", 0.4142, 0.435, 0.7009], ["H", "2i", 0.4406, 0.2659, 0.7126], ["H", "2i", 0.4436, 0.8252, 0.5659], ["H", "2i", 0.4806, 0.8328, 0.8062], ["O", "2i", 0.1905, 0.3031, 0.4357], ["N", "2i", 0.0995, 0.932, 0.762], ["N", "2i", 0.3113, 0.715, 0.7424], ["N", "2i", 0.3508, 0.6386, 0.2507], ["S", "2i", 0.0214, 0.7331, 0.2362], ["S", "2i", 0.3152, 0.9192, 0.2251]]}}, "measured": ["Measured at 120 K: a = 7.732 Å, b = 9.515 Å, c = 9.594 Å, α = 84.29°, β = 77.19° and γ = 85.28° (Howie et al., CrystEngComm, 2008; COD 7202295). The relaxed volume is 3.1% smaller. In the measured cell, the relaxed fractional coordinates put every atom but H within 0.08 Å of its measured place, and every H within 0.21 Å. A measured place of H is often rough, above all where it was found with X-rays, which hardly see H and put it too near the atom that it is bonded to."], "notes_on_the_results": {"notes": ["DFT reaches this structure both by itself and after a learned potential has taken the relaxation's first steps. No distortion of lower symmetry was looked for, except any that an order of spins or orbitals brings, so the crystal may be unstable against one.", "The strongest bonds, judged by their lengths, form separate C₆H₁₃N₂ and C₅H₁₀ONS₂ groups, and the shortest contact between those is H–H at 2.11 Å. That joins two of one kind of part, and not parts of different kinds. Between atoms other than H it is O–S at 3.18 Å.", "No moments survive from a start with parallel spins.", "The band gap is direct, at the zone-boundary point k = (0, 0, 0.5). The conduction bands are as low at a point near k = (0.07, −0.41, 0.24), to within 0.01 eV. Here k is in the reciprocal axes of the conventional cell."]}, "run_times": {"relaxation_and_ground_state": ["The learned potential PET-MAD, first guess at the structure, which DFT may not use (80 atoms): 27 s on 4 vCPUs (Intel Xeon).", "r²SCAN+rVV10 single point, 2 runs (80 atoms, spin-polarised): 15 s (12 k-points) and 16 s (18 k-points) on 16 vCPUs (Intel Xeon).", "r²SCAN+rVV10 relaxation, 4 runs (80 atoms): from 32 s (60 k-points, 2 steps) to 72 s (12 k-points, 11 steps) on 16 vCPUs (Intel Xeon), summing to 2.9 min.", "r²SCAN+rVV10 single point with band energies, 3 runs (80 atoms, 3×3×3 k-mesh): from 23 s (bands at 15 k-points) to 62 s (bands at 95 k-points) on 16 vCPUs (Intel Xeon), summing to 2.0 min.", "Together these used 89 vCPU-minutes."]}}